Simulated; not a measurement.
{"formula": "KAsSe2", "space_group": "Cc", "property": "the band gap in the modified Becke–Johnson potential, a semilocal stand-in for a hybrid", "method": {"name": "the mBJ potential, starting from the crystal as relaxed in r²SCAN+rVV10", "program": "VASP 6.6.1", "run_in": "mBJ", "in_general": "Tran and Blaha's potential (2009) is made for gaps. It is self-consistent on the ground state's structure and magnetic order, without spin–orbit coupling. In our tests against measured gaps, it erred by 0.2 eV without bias for 29 common s–p semiconductors, where r²SCAN was 0.55 too low. mBJ averaged 0.7 too low for wide-gap insulators, 0.4 for empty d shells and 1.3 for copper(I). Open d shells can be far off. VASP gives the potential and its levels, and our own scripts find the band edges.", "caveats": ["The authors of mBJ fitted its two parameters to the measured band gaps of 23 solids, and this crystal may have been among them.", "It is sometimes given in P1, a subgroup of this structure's Cc."]}, "values": {"band_gap_in_mBJ_in_eV": 2.15, "excess_of_the_least_direct_gap_over_the_band_gap_in_mBJ_in_eV": 0.07}, "structure": {"cell": {"a": 7.72, "b": 10.449, "c": 12.673, "beta": 108.74}, "sites": [["K", "4a", 0, 0.028, 0], ["K", "4a", 0.0606, 0.2808, 0.7653], ["As", "4a", 0.014, 0.4275, 0.4419], ["As", "4a", 0.0683, 0.3412, 0.173], ["Se", "4a", 0.3057, 0.4881, 0.2085], ["Se", "4a", 0.3557, 0.2259, 0.004], ["Se", "4a", 0.3409, 0.0529, 0.7416], ["Se", "4a", 0.3773, 0.1285, 0.4764]], "relaxed_in": "r²SCAN+rVV10", "starting_structure": "a calculated one from the Materials Project"}, "notes_on_the_results": {"notes": ["Band gap in mBJ, by VASP, on the structure that r²SCAN+rVV10 gave: 2.15 eV, indirect, from a point near k = (0, 0.38, 0) to a point near k = (0.04, 1, −0.16). The least direct gap is 2.22 eV, at a point near k = (0.04, 1, −0.16). Here k is in the reciprocal axes of the conventional cell.", "The potential's strength c, which follows from the cell's mean of |∇ρ|/ρ, is 1.28. Becke and Johnson's own potential has c = 1.", "Band gap in r²SCAN+rVV10 itself, by our DFT code in the ground state: 1.77 eV, indirect, from a point near k = (0, 0.35, 0) to a point near k = (0.05, 1, −0.21)."]}, "run_times": {"this_calculation": ["VASP, mBJ ground state and band-edge search (16 atoms, 24 k-points): 7.9 min on 16 vCPUs (AMD EPYC)."]}}